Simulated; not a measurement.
{"formula": "Sm2Ru3Si5", "space_group": "P4/mnc", "property": "relaxed structure and formation energy", "method": {"name": "r²SCAN", "program": "our DFT code", "known_error": "On compounds of trivalent lanthanides with 4f in the core in our tests, it missed measured volumes by 1.5% and five formation enthalpies by 0.1 eV per atom on average. Its competing phases and elements may have used any of our builds. Put on one zero, their energies agreed within 0.13 meV per atom in nine of ten, but about one magnetic run in fifty ended in another state."}, "notes": ["A learned potential took the relaxation's first steps, and DFT finished it. No distortion of lower symmetry was looked for, except any that an order of spins or orbitals brings, so the crystal may be unstable against one.", "The hull is built from a list of measured and predicted phases of these elements, in the same method. Most of those were relaxed by a learned potential and then loosely by DFT, which in a few left the potential's cell as it was.", "The states at the Fermi level are averaged over about 0.1 eV.", "A label such as Ru1 counts that element's sites, in the structure's order.", "The formation energy is relative to rhombohedral Sm, hcp Ru and diamond Si.", "The relaxed crystal is itself among the listed phases, one from the Materials Project.", "Sm is calculated as trivalent, with its 4f electrons held in the core, so their moment and levels are left out. Its PAW file is pslibrary's, regenerated with an added f projector that was set by agreement with VASP.", "Holding 4f in the core leaves false steps in formation energy from one lanthanide to the next. The energy above the hull mostly cancels these steps. A frozen 4f shell overstates the lanthanides' contraction."], "structure": {"cell": {"a": 10.748, "c": 5.703}, "sites": [["Sm", "8h", 0.0721, 0.2346, 0], ["Ru", "4d", 0, 0.5, 0.25], ["Ru", "8h", 0.3535, 0.6247, 0], ["Si", "4e", 0, 0, 0.2714], ["Si", "8g", 0.1725, 0.6725, 0.25], ["Si", "8h", 0.179, 0.4783, 0]], "relaxed_in": "r²SCAN", "before_relaxation": {"source": "a calculated one from the Materials Project", "space_group": "P4/mnc", "cell": {"a": 10.757, "c": 5.712}, "sites": [["Sm", "8h", 0.072, 0.2347, 0], ["Ru", "4d", 0, 0.5, 0.25], ["Ru", "8h", 0.3536, 0.625, 0], ["Si", "4e", 0, 0, 0.2716], ["Si", "8g", 0.1727, 0.6727, 0.25], ["Si", "8h", 0.1789, 0.4785, 0]]}}, "values": {"formation_energy_eV_per_atom": -0.894, "energy_above_hull_meV_per_atom": 0, "band_gap_eV": 0.0, "states_at_fermi_level_per_eV_per_atom": 0.26, "unenhanced_sommerfeld_coefficient_mJ_per_K2_per_mol_of_atoms": 0.62, "density_g_per_cm3": 7.5, "volume_Å3_per_atom": 16.47, "magnetic_order_without_4f_moments": "none", "dimensions_of_bonding": 3, "is_polar": false, "nearest_neighbours_Å": {"Ru–Si": 2.41, "Sm–Si": 2.86}, "neighbours": {"Sm": "9 Si at 2.86 to 3.16 Å, 7 Ru at 3.19 to 3.67 Å and 2 Sm at 3.73 Å", "Ru1": "6 Si (4 at 2.41 and 2 at 2.62 Å), 2 Ru at 2.85 Å and 4 Sm at 3.28 Å", "Ru2": "6 Si at 2.44 to 2.50 Å, 2 Ru at 2.93 Å and 3 Sm (2 at 3.19 and 1 at 3.50 Å)", "Si1": "4 Ru at 2.44 Å, 1 Si at 2.61 Å and 4 Sm at 3.06 Å", "Si2": "3 Ru (2 at 2.47 and 1 at 2.62 Å), 4 Si (2 at 2.53 and 2 at 2.85 Å) and 4 Sm (2 at 3.15 and 2 at 3.16 Å)", "Si3": "4 Ru (2 at 2.41, 1 at 2.45 and 1 at 2.50 Å), 2 Si at 2.53 Å and 3 Sm (1 at 2.86 and 2 at 3.05 Å)"}, "lowest_mixture_of_other_formulas": [{"formula": "SmRuSi2", "space_group": "P2_1/m", "share_of_atoms": 0.6, "formation_energy_eV_per_atom": -0.913, "structure_is_by_analogy": true}, {"formula": "SmRu2Si2", "space_group": "I4/mmm", "share_of_atoms": 0.25, "formation_energy_eV_per_atom": -0.966, "structure_is_from": "the Materials Project"}, {"formula": "RuSi2", "space_group": "Cmce", "share_of_atoms": 0.15, "formation_energy_eV_per_atom": -0.566, "structure_is_from": "the Materials Project"}], "energy_above_that_mixture_meV_per_atom": -19}, "measured": ["Measured: volume 16.44 Å³/atom (diffraction)."], "notes_on_the_results": {"notes": ["Learned potentials relaxed some other structures of this formula and put them higher, and DFT didn't calculate them, so one may still be lower. Of those with another symmetry than this one, the nearest is in space group Ibam, and is estimated to lie about 20 meV per atom higher.", "No lower state came from starting with parallel or opposed spins."]}, "run_times": {"relaxation_and_ground_state": ["The learned potential PET-OMat, first guess at the structure, which DFT may not use (40 atoms): 12 s on 4 vCPUs (Intel Xeon).", "Our DFT code, r²SCAN single point (40 atoms, 16 k-points, spin-polarised): 57 s on 4 vCPUs (AMD EPYC).", "Our DFT code, r²SCAN single point, 11 runs: from 8 s (40 atoms, 54 k-points, light settings) to 80 s (80 atoms, 36 k-points, spin-polarised, light settings) on 16 vCPUs, summing to 5.1 min.", "Our DFT code, r²SCAN relaxation (40 atoms, 72 k-points, 6 steps): 26 s on 16 vCPUs (Intel Xeon).", "Our DFT code, r²SCAN single point with band energies (40 atoms, 72 k-points, bands at 56 k-points): 37 s on 16 vCPUs (AMD EPYC).", "Together these used 1.7 vCPU-hours."]}}